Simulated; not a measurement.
{"film": "amorphous In–Ga–Zn oxide (In:Ga:Zn = 5:1:3)", "defect": "one H in an oxygen vacancy", "series": "Single H atoms in oxygen vacancies in amorphous In–Ga–Zn oxide (In:Ga:Zn = 5:1:3), from site to site", "method": "Plane-wave PAW DFT in our DFT code, at the one k-point (¼, ¼, ¼) and at the film's own fixed lattice. r²SCAN found the structures, with the middle of a smooth cutoff at 330 eV in the searches and then at 540 eV. HSE06, DD-PBE0 and HISS are single points at those structures, at 510 eV. DD-PBE0 has 1/ε∞ = 0.255 of exact exchange, by the film's calculated ε∞, and HISS is a double range-separated hybrid. An even number of electrons was relaxed without spin, and then tested for a lower magnetic state in r²SCAN, but in the hybrids only at saddles with a narrow gap. \"HSE06, relaxed\" is no single point, but has each structure converged again in HSE06. At each charge DFT relaxed starting structures about the site, and for a full shell that stayed there a learned potential proposed more. The lowest form at the site was taken, which needn't be the lowest in the cell. Where hops were searched, it then settled, step by step, into any lower minimum that it reaches with its electrons kept, either over less than 0.2 eV or, if that minimum is no hop away, by a way no higher than its lowest hop. Values are for the settled form unless they say otherwise. Only forms with the H on metal were searched, and a hydroxyl beside trapped electrons may lie lower. Further electrons count as the defect's if a metal within 4.2 Å of the H has a good share of them, so their trap may be a new bond beside it. Some starts at −1 moved metals or an O by 1 to 3 Å to make room for one, and how fast such a form arises is unknown. The learned potential followed up only the first round of those starts, and only where that gave a new or lower form. A formation energy has the Fermi level at the conduction edge, counts O from ½O₂ and H from ½H₂ at rest, and has Kumagai and Oba's correction for a charge's images. A level (q/q′) is the Fermi level at which those charges tie. Levels are counted from the same method's conduction edge in the perfect cell, with its atoms at rest, so a negative one is in the gap and a positive one in the band. That edge is at Γ, from a 2×2×2 mesh. Electrons that spread over more than a quarter of the atoms are the band's, and give no value. Atoms' shares and charges, lengths and harmonic wavenumbers are r²SCAN's. A free energy adds the ideal gas and three modes for each atom that comes or goes, and no other change in the film's vibrations or edges. To see whether the glass itself had relaxed, each full shell's form was undone, with any missing O put back in the best of up to 25 holes. A form one hop away wasn't, and may include such a gain. It's the end of one of the lowest few hops, and others may end lower. In, Ga and Zn count as bonded to O within 2.65, 2.35 and 2.5 Å, and to H within 2.45, 2.2 and 2.25. A bond to O is broken or made if it passes that by 0.15 Å on both sides. Coordinates are in Å from the O, the vacant site, the H or the middle of two H.", "film's_making": "The film is modelled by 6 cubic, periodic and stoichiometric cells of 168 atoms, with no surface and no hydrogen of their own. A learned potential cooled each from a melt, at 10 K/ps from 1,900 to 700 K, at no pressure. 2 more of this film's cells were dropped for beginning to crystallise. r²SCAN relaxed the cells to zero pressure, though a cube keeps a shear stress of about 1 GPa, and aged them: it put a vacancy (neutral, and +2) or a proton at each O, or a hydride beside each metal atom, relaxed, undid that and relaxed again, and kept any form that was over 0.04 eV lower with no O–O or metal–metal bond. A wider search can still find lower ones. A sputtered or ALD film isn't made so, and its structure may differ.", "known_errors": "At 34 sites r²SCAN's search was repeated with twice the effort and another seed. Of their 60 forms, 49 kept their energy within 0.05 eV. Seven came out lower, by up to 0.4 eV (about 30% of r²SCAN's gap), and four higher, by up to 0.75. Forms in five compositions were relaxed again in cells eight times as large, in r²SCAN at the lower cutoff and with no new search. Some bare vacancies then gave their electrons to the band, and fell by 0.4 to 1.5 eV (30% of r²SCAN's gap or more), so the small cell can hold forms that a film wouldn't. They were all three neutral ones whose filled level lay within 0.3 eV of the conduction edge, three of 13 from there to 0.7, and seven of nine at +1 within 0.6, but none of 13 deeper forms. With electrons kept at the defect, 39 levels moved by 0.05 eV (root mean square; 4% of that gap), and 81 formation energies by 0.06, but 20 others, in which more than five atoms move over 0.5 Å, by 0.18 (15%). At the same structures, 16 r²SCAN levels differed in VASP by 0.04 eV, and 40 formation energies by 0.07 (root mean squares; 3 and 5% of the gap). From each method's conduction edge, 29 levels lay on average 0.57 eV higher in r²SCAN than in the RPA with G₀W₀'s edge, and 0.40 higher in HSE06 (19 and 14% of G₀W₀'s gap). DD-PBE0's and HISS's differed from the RPA's by 2 and 5% of it (root mean squares), though their gaps are 17% wider. Those tests were made before starts that rearrange the film were added at −1. With about twice the starts, that form's energy then stayed within 0.05 eV at 11 of 16 sites, fell at two, by up to 0.7 eV (about half of r²SCAN's gap), and rose at three, by up to 0.5. In cells eight times as large, 20 forms with two electrons trapped beside one H were relaxed again too. Five of the nine whose filled level lay over r²SCAN's conduction edge or within 0.3 eV of it gave them to the band, but none of 11 deeper ones. With their electrons kept, their levels moved by 0.05 eV (root mean square; 3% of r²SCAN's gap). ", "lab_check": "We found no measured thermodynamic level or formation energy of this defect in an amorphous film, so those and their trends with composition are unchecked. In crystalline ZnO, r²SCAN makes H on an O site a shallow donor, as is observed. Five of hydrogen's harmonic wavenumbers in crystalline ZnO and In₂O₃ were 5.3% from measured ones in r²SCAN (root mean square, with the stretches' anharmonicity taken out), which just misses our bar of 5%. This defect's two were 8% low and 5% high. HSE06's gap of amorphous InGaZnO₄ is 21% under measured ones, and DD-PBE0's and HISS's are 8 to 9% over.", "cell": {"atoms": "In40 Ga8 Zn24 O96", "side_Å": 12.96, "film's_density_g/cm³": 6.31}, "site": "cell 3, site 105 (GaZn2), an O that was chosen at random, apart from its cell's others", "that_O_in_the_perfect_film": {"its_metals_(and_how_many_O_each_has)": "Ga at 1.84 Å (5 O), Zn at 1.94 Å (4 O), Zn at 1.95 Å (4 O)", "Bader_charge_e": -1.29, "electron's_potential_energy_over_the_mean_at_O_eV": 0.14, "atoms_within_3.5_Å_xyz": "O 0.00 0.00 0.00; Ga 0.29 1.17 1.38; Zn -1.64 -1.03 -0.11; Zn 0.48 0.85 -1.68; O 1.97 0.12 1.82; Zn 2.41 -1.20 0.32; O -1.30 2.42 0.92; O -2.64 0.13 -1.39; O -0.64 2.51 -1.71; Zn -2.29 1.98 -0.73; O 1.78 -2.30 -1.15; O -0.63 0.76 2.99; O 2.06 2.02 -1.31; O -1.38 -2.79 -0.87; O 0.03 -0.18 -3.24; O 1.39 2.72 1.35; Zn -1.58 -0.99 2.81; O -0.58 -2.66 2.15; O -2.88 -1.39 1.38"}, "cell's_gap_eV": {"r²SCAN": 0.97, "HSE06": 2.04, "DD-PBE0": 2.78, "HISS": 2.94, "HSE06, relaxed": 2.08}, "calculated_static_permittivity_in_the_correction": 14.3, "charges": [{"charge": "+1", "starting_structures": "28", "hydrogen_is": "H on metal", "hydrogen": [{"nearest_O_Å": 2.593, "its_metals": "Ga at 1.71 Å (4 O), Zn at 1.80 Å (3 O)", "Bader_charge_e": -0.47}], "from_the_chosen_site_Å": 0.32, "film's_change": {"furthest_move": "Zn by 0.36 Å"}, "atoms_within_3.5_Å_xyz": "H 0.00 0.00 0.00; Ga 0.50 1.07 1.24; Zn -1.42 -1.10 -0.20; Zn 0.88 0.90 -2.11; O 2.11 -0.07 1.51; O -1.03 2.31 0.80; O -2.32 0.06 -1.50; Zn -2.03 1.93 -0.87; O -0.39 0.65 2.85; O -0.34 2.39 -1.82; O -1.07 -2.80 -1.01; Zn -1.34 -1.10 2.72; Zn 2.91 -1.42 0.14; O -2.62 -1.43 1.28; O 1.63 2.59 1.26; O 2.33 1.91 -1.40; O 0.31 -0.34 -3.35; O 2.05 -2.39 -1.27; O -0.34 -2.76 2.04", "H's_wavenumbers_cm⁻¹": [1422, 832, 701], "formation_energy_eV": {"r²SCAN": 2.97, "HSE06": 3.0, "DD-PBE0": 3.33, "HISS": 3.6, "HSE06, relaxed": 3.04}, "of_which_the_images'_correction_in_r²SCAN_eV": 0.09, "a_lower_form_one_hop_away": {"hop": "from H on metal to a hydroxyl", "barrier_in_r²SCAN_eV": 1.06, "formation_energy_eV": {"r²SCAN": 2.54, "HSE06": 2.51, "DD-PBE0": 2.85, "HISS": 3.31, "HSE06, relaxed": 2.56}}, "to_add_for_a_free_energy_eV": {"for its O, against 0.2 bar of O₂": {"100 °C": -0.4}, "for its H, against 0.05 bar of H₂": {"100 °C": 0.3, "250 °C": 0.42}, "note": "Those two gases can't be in equilibrium together. In H₂, water sets a far lower potential for O, which wasn't calculated."}}, {"charge": "0", "starting_structures": "4, of which 4 gave electrons to the conduction band", "no_form": "r²SCAN found none here, and the hybrids weren't tried."}, {"charge": "−1", "starting_structures": "77, of which 56 gave electrons to the conduction band and 3 trapped their charge elsewhere in the film", "hydrogen_is": "H on metal", "hydrogen": [{"nearest_O_Å": 2.464, "its_metals": "In at 1.79 Å (5 O), Zn at 1.84 Å (3 O)", "Bader_charge_e": -0.4}], "trapped_electrons": {"of_the_highest_filled_level": "Ga with 4 O has 19% (and gains 0.71 e), Zn with 3 O has 15% (and gains 0.36 e), Zn with 3 O has 7% (and gains 0.16 e)", "closest_of_those_metals": "Ga–Zn at 2.75 Å, against 3.28 in the perfect film"}, "from_the_chosen_site_Å": 2.97, "film's_change": {"furthest_move": "Ga by 0.30 Å"}, "atoms_within_3.5_Å_xyz": "H 0.00 0.00 0.00; In -0.50 -1.37 -1.04; Zn -1.47 1.03 0.38; O 0.03 2.29 0.91; O -2.24 0.10 -1.17; O 1.73 0.36 1.84; O -0.26 -2.27 1.15; O 1.86 0.85 -1.70; Zn 0.57 -1.11 2.40; In 2.04 1.89 0.11; O -0.22 -0.74 -3.21; O 1.03 -2.89 -1.33", "H's_wavenumbers_cm⁻¹": [1571, 965, 594], "trapped_electrons'_Kohn–Sham_level_eV": {"r²SCAN": -0.27, "HSE06": -0.83, "DD-PBE0": -1.51, "HISS": -1.33, "HSE06, relaxed": -0.86}, "formation_energy_eV": {"r²SCAN": 5.38, "HSE06": 5.06, "DD-PBE0": 4.75, "HISS": 5.14, "HSE06, relaxed": 5.01}, "of_which_the_images'_correction_in_r²SCAN_eV": 0.11, "to_add_for_a_free_energy_eV": {"for its O, against 0.2 bar of O₂": {"100 °C": -0.4}, "for its H, against 0.05 bar of H₂": {"100 °C": 0.31}, "note": "Those two gases can't be in equilibrium together. In H₂, water sets a far lower potential for O, which wasn't calculated."}}], "level_(+1/−1)_from_the_conduction_edge_eV": {"r²SCAN": 1.2, "HSE06": 1.03, "DD-PBE0": 0.71, "HISS": 0.77, "HSE06, relaxed": 0.99}, "that_level_with_the_lower_forms_one_hop_away_eV": {"r²SCAN": 1.42, "HSE06": 1.27, "DD-PBE0": 0.95, "HISS": 0.92, "HSE06, relaxed": 1.23}, "stable_charge_at_the_conduction_edge,_before_any_hop": {"r²SCAN": "+1", "HSE06": "+1", "DD-PBE0": "+1", "HISS": "+1", "HSE06, relaxed": "+1"}, "those_methods_agree_on_it": true, "formation_energy_of_this_site's_vacancy_with_no_H,_before_any_settling_elsewhere,_by_charge_eV": {"+2": {"r²SCAN": 3.17, "HSE06": 3.29, "DD-PBE0": 3.95, "HISS": 4.3, "HSE06, relaxed": 3.36}, "0": {"r²SCAN": 3.85, "HSE06": 3.7, "DD-PBE0": 3.73, "HISS": 4.19, "HSE06, relaxed": 3.7}}, "energy_of_filling_it_from_H₂,_for_each_H,_with_electrons_at_the_conduction_edge_eV": {"from charge 0 to +1": {"r²SCAN": -0.88, "HSE06": -0.71, "DD-PBE0": -0.4, "HISS": -0.59, "HSE06, relaxed": -0.66}, "from charge +2 to +1": {"r²SCAN": -0.2, "HSE06": -0.29, "DD-PBE0": -0.62, "HISS": -0.69, "HSE06, relaxed": -0.32}}, "notes": ["At charge −1, in r²SCAN, the highest filled level lies over the conduction edge or within 0.3 eV of it, so in a larger cell the band may take its electrons."], "note_on_the_runs": "A run of rough relaxations has up to four, with the time of all and the steps of the longest.", "run_times": ["rough r²SCAN relaxations of a search, in our DFT code, 15 runs (168 atoms): 52 to 491 s each on 8 vCPUs (AMD EPYC).", "relaxations with a learned potential, and not DFT, 2 runs (168 atoms): 5 to 7 s each on one shared H100.", "rough r²SCAN relaxations of a search, in our DFT code, 28 runs (168 atoms): 107 to 3,510 s each on 4 vCPUs (AMD EPYC, Intel Xeon).", "r²SCAN relaxation and single point, in our DFT code, 3 runs (168 atoms): 156 to 267 s each on 8 vCPUs (AMD EPYC).", "single points in HSE06, DD-PBE0, HISS, with the search for lower states, in our DFT code, 2 runs (168 atoms): 38 to 52 s each on one H200.", "HSE06 relaxation and single point, in our DFT code, 2 runs (168 atoms): 21 s each on one H200.", "r²SCAN force constants by finite differences, in our DFT code, 3 runs (168 atoms): 165 to 494 s each on 8 vCPUs (AMD EPYC, Intel Xeon).", "single points in HSE06, DD-PBE0, HISS, with the search for lower states, in our DFT code (168 atoms): 41 s on one H100.", "HSE06 relaxation and single point, in our DFT code (168 atoms): 30 s on one H100.", "the molecule O₂ in each method, in our DFT code (2 atoms): 43 s on one H200.", "the molecule H₂ in each method, in our DFT code (2 atoms): 44 s on one H200.", "single points in r²SCAN, HSE06, DD-PBE0, HISS, with the search for lower states, in our DFT code (168 atoms): 120 s on one H200.", "single points in HSE06, with the search for lower states, in our DFT code (168 atoms): 35 s on one H200."]}